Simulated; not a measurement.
{"formula": "KBrF6", "space_group": "R-3m", "property": "band gap", "method": {"name": "HSE06, without phonons or spin–orbit coupling, but for the values that name the coupling", "program": "dft"}, "notes": ["HSE06's band edges were sought on its k-mesh, at points where the ground state's bands lie at or near their edges, and where its own levels pointed to a narrower gap. So a place that symmetry doesn't fix is usually taken from those bands, and is only rough.", "The change that spin–orbit coupling makes to the gap is from HSE06 made self-consistent with it.", "Coordinates of k are in the reciprocal axes of the conventional cell."], "values": {"band_gap_eV": 5.01, "gap_type": "indirect, but nearly direct", "valence_top_at": "near k = (0.02, 0, 0.85)", "conduction_bottom_at": "zone-boundary point k = (0.5, 0.5, 0)", "least_direct_gap_eV": 5.04, "least_direct_gap_at": "near k = (0, 0.08, 0.79)", "band_gap_with_spin_orbit_eV": 4.79, "conduction_bottom_with_spin_orbit_at": "near k = (0, 0, 0.72)", "least_direct_gap_with_spin_orbit_eV": 4.81}, "structure": {"cell": {"a": 7.583, "c": 7.282}, "sites": [["K", "3a", 0, 0, 0], ["Br", "3b", 0, 0, 0.5], ["F", "18h", 0.1149, 0.8851, 0.6538]], "relaxed_in": "r²SCAN", "starting_structure": "a calculated one from the Alexandria database"}, "ground_state": {"method": "r²SCAN", "program": "dft", "energy_above_hull_meV_per_atom": 0, "band_gap_eV": 4.09, "magnetic_order": "none"}, "notes_on_the_results": {"notes": ["The remaining notes are on the crystal's structure and ground state.", "The crystal's relaxation began in space group C2/m with 8 atoms in the primitive cell, and ended within 0.03 Å of the higher symmetry of space group R-3m."], "on_the_method": {"known_error": "In our tests on ten ionic halides to which it gave 4 to 6 eV, HSE06 was 1.1 to 2.6 eV narrower than the measured band gap."}}, "run_times": {"this_property": ["HSE06 single point with band energies (8 atoms, 45 k-points, bands at 7 k-points): 14 s on 16 vCPUs (Intel Xeon).", "r²SCAN+SOC single point with band energies (8 atoms, 48 k-points, with a search for the band edges over many further k-points): 8 s on 16 vCPUs (Intel Xeon).", "HSE06+SOC single point with band energies (8 atoms, 45 k-points, bands at 4 k-points): 1.9 min on 16 vCPUs (Intel Xeon).", "Together these used 35 vCPU-minutes."]}}